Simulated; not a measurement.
{"formula": "Y2OTe2", "space_group": "C2/m", "property": "electric field gradients and quadrupole couplings", "method": {"name": "r²SCAN+rVV10", "program": "dft", "known_error": "In our tests on 74 crystals, 83 quadrupole couplings of various elements lay typically 10% from the measured ones, and within 25% four times in five, though small ones can be far off."}, "notes": ["The gradients are for atoms at rest. Vzz is the tensor's principal value of largest size. A coupling is the size of eQVzz/h, for the isotope's tabulated quadrupole moment Q (Stone, IAEA, INDC(NDS)-0833, 2021). A site's number counts its element's sites in the structure's order.", "Spin–orbit coupling is left out, which can move the gradients at and beside Te. In our tests it moved some heavy elements' by next to nothing, and Bi's in Bi₂Se₃ by over half.", "The remaining notes are on the crystal's structure and ground state.", "With spin–orbit coupling a gap in r²SCAN+rVV10 is usually too narrow, so it needn't be nearer the real one than the gap without."], "caution": "Some of these results are doubtful; see the notes after them.", "values": {"sites": {"Y1": {"Vzz_1e21_V_per_m2": -3.83, "asymmetry": 0.38}, "Y2": {"Vzz_1e21_V_per_m2": 7.3, "asymmetry": 0.88}, "O": {"Vzz_1e21_V_per_m2": 0.22, "asymmetry": 0.55, "Vzz_axis": "towards a neighbouring Y", "isotope": "17O", "quadrupole_coupling_size_MHz": 0.139, "highest_NQR_line_MHz": 0.04}, "Te1": {"Vzz_1e21_V_per_m2": -8.74, "asymmetry": 0.95}, "Te2": {"Vzz_1e21_V_per_m2": -8.27, "asymmetry": 0.29}}}, "structure": {"cell": {"a": 13.166, "b": 3.944, "c": 11.267, "beta": 123.5}, "sites": [["Y", "4i", 0.0279, 0, 0.1724], ["Y", "4i", 0.1864, 0, 0.5724], ["O", "4i", 0.2117, 0, 0.3872], ["Te", "4i", 0.335, 0, 0.9106], ["Te", "4i", 0.4707, 0, 0.3326]], "relaxed_in": "r²SCAN+rVV10", "starting_structure": "a calculated one from the Alexandria database"}, "ground_state": {"method": "r²SCAN+rVV10", "program": "dft", "energy_above_hull_meV_per_atom": 102, "magnetic_order": "none"}, "notes_on_the_results": {"notes": ["By Löwdin's projections, O's p orbital along the axis of Vzz holds 1.66 electrons, and the two across it 1.67 each on average. These counts move charge from anions to cations, so they compare only between sites with like neighbours, and to about 0.03 electron. In our tests an imbalance of under 0.2 electron followed the gradient poorly.", "Where the asymmetry is near 1, Vzz's sign and axis say little.", "The remaining notes are on the crystal's structure and ground state.", "In r²SCAN+rVV10, a gap as narrow as this crystal's is often half the real one, or less."]}, "run_times": {"this_property": ["r²SCAN+rVV10 single point with electric field gradients (10 atoms, 160 k-points): 8 s on 16 vCPUs (AMD EPYC).", "r²SCAN+rVV10 single point (10 atoms, 160 k-points): 12 s on 16 vCPUs (AMD EPYC).", "Together these used 5.3 vCPU-minutes."]}}